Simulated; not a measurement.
{"formula": "CaYCuTeSe2", "space_group": "Cmcm", "property": "lattice thermal conductivity", "of": {"temperature_K": 300}, "method": {"name": "the phonons' Boltzmann equation by relaxation times, with three-phonon and isotope scattering, and wave-like tunnelling between branches, on forces from r²SCAN+rVV10", "program": "The DFT code and phono3py 4.13, with our own scripts for the force constants", "known_error": "In our tests near 300 K, some in PBEsol, crystals that were too anharmonic for this method or had imaginary modes came out at 0.3 to 4 times the measured value."}, "notes": ["The crystal is taken as perfectly ordered, and any mixing of its elements on one kind of site, as in a solid solution, would usually lower the conductivity, and greatly if their masses differ widely.", "Wavevectors q are in the reciprocal axes of the conventional cell. After ≡ comes the shortest equivalent one.", "The values leave out spin–orbit coupling.", "The remaining notes are on the crystal's structure and ground state.", "r²SCAN+rVV10 puts Cu's and Ag's filled d levels too high, so such a compound's gap is typically 0.6 to 1.1 eV too narrow, and can close."], "caution": "Some of these results are doubtful; see the notes after them.", "structure": {"cell": {"a": 4.034, "b": 13.549, "c": 11.07}, "sites": [["Ca", "4c", 0, 0.2187, 0.25], ["Y", "4a", 0, 0, 0], ["Cu", "4c", 0, 0.5242, 0.25], ["Te", "4c", 0, 0.9013, 0.25], ["Se", "8f", 0, 0.3648, 0.5766]], "relaxed_in": "r²SCAN+rVV10", "starting_structure": "a calculated one from the Open Quantum Materials Database"}, "values": {"conductivity_W_per_m_K": null}, "ground_state": {"method": "r²SCAN+rVV10", "program": "dft", "energy_above_hull_meV_per_atom": 41, "magnetic_order": "none"}, "notes_on_the_results": {"notes": ["The conductivity isn't settled, since the fitted force constants give imaginary phonons, among them one of 7i cm⁻¹ at the zone-boundary point q = (1, 0, 0) ≡ (0, 1, 0) (in the Brillouin zone of Cmcm), moving the atoms mostly along c, with 33% of its kinetic energy on Se, 24% on Te, 21% on Y and 12% on Ca, which may be the fit's error or a real instability.", "With the imaginary modes simply left out, phono3py gives 2.8 W/(m K) at 300 K, as a mean over directions, with principal values from 1.7 to 3.7. That is by relaxation times and tunnelling, and without four-phonon scattering. It may be far off, and counts as no value. In our test in DFT, five real crystals with modes of up to 110i cm⁻¹ came out at 0.3 to 1.9 times their measured conductivities.", "Its harmonic spectrum, by frozen waves, leaves it unsettled whether any mode is imaginary. The lowest came out at 8i cm⁻¹ at the zone-boundary point q = (1, 0, 0) ≡ (0, 1, 0)."]}, "run_times": {"this_property": ["Drawing of randomly displaced supercells: 1 s on 4 vCPUs (AMD EPYC).", "r²SCAN+rVV10 single point, 122 runs: from 8 s (36 atoms, 2×2×2 k-mesh) to 51 s (60 atoms, 16 k-points) on 16 vCPUs (AMD EPYC), summing to 41 min.", "r²SCAN DFPT permittivity and Born charges with their ground state (12 atoms, 96 k-points, further k-points of its own for the field's response): 83 s on 16 vCPUs (AMD EPYC).", "phono3py, harmonic phonons, after a fit of force constants to given forces (12 atoms, 750 q-points): 49 s on 16 vCPUs (AMD EPYC).", "phono3py, phonon Boltzmann transport by relaxation times with three-phonon scattering, after a fit of force constants to given forces (12 atoms, 750 q-points): 2.4 min on 16 vCPUs (AMD EPYC).", "Together these used 12 vCPU-hours."]}}